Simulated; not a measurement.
{"material": "amorphous SiO₂/largely crystalline HfO₂ with an oxide layer of 50% Ga and 50% Li", "family": "dipole layers between amorphous silica and largely crystalline hafnia", "design": {"dopant": "Li", "codopant": "Ga", "share": 50}, "added_cations_1e14_per_cm2": {"Ga": 3.63, "Li": 3.63}, "method": "Learned potentials made this structure. NEP89 quenched the two films, and PET-MAD relaxed them, and then, with every mass set to 25 u, melted the middle of the stack at 5000 K, held it at 3200 K for 4.5 ps, cooled it to 1400 K in 9 ps and then to 100 K, and relaxed it. r²SCAN at 500 eV (PAW, Γ point, dipole correction) then relaxed it for up to 12 steps, towards 0.12 eV/Å. Atoms tagged 0 stayed where the potentials put them, and those tagged 2 moved as one body. The undoped stacks' and crystalline oxides' values were calculated beforehand in the DFT code, with the same PAW files. A threshold shift is the vacuum step of a blank, which is the same stack with a layer of HfO₂, less this stack's.", "check_against_measurements": "This method missed its check: for six elements, differences between mean shifts were 0.32 V off, where 0.25 was allowed and predicting no change gives 0.44. That supports a large change's direction, and not its size. The other quantities are unchecked. No measured shift was compared for Ga. No measured shift was compared for Li.", "limits": "There is no silicon channel, gate metal or fixed charge, and the layer was put at the interface by hand. The potentials have no explicit long-range electrostatics. PET-MAD's energies favour large dipoles more than r²SCAN's do, so it probably exaggerates differences between layers. The slab's free faces can set its gap. The melt's height is fixed by an assumed volume for each oxide, which the added thickness mostly repeats.", "note": "This is one small glass. Its step scatters from glass to glass by 0.6 to 1.2 V, depending on the layer, so only the mean of many is a prediction. A state's shares are as the DFT code divides it among the atoms, and another division would give other shares.", "zero_of_the_shifts": "The blank only adds HfO₂ to HfO₂, which should shift nothing, yet its vacuum step lies 0.26 ± 0.05 V from that of the stack with no layer, for an unknown cause. So the zero of these shifts is unsure by about that much, and those from the blank were mostly more negative than the measured ones.", "threshold_shift_of_all_cells_V": {"mean": -0.603, "standard_error": 0.082, "cells": 127, "mean_from_the_stack_with_no_layer": -0.336}, "r2SCAN": {"vacuum_step_hafnia_less_silica_eV": -0.914, "slab_gap_eV": 4.286, "highest_filled_state_shares": {"Si": 0.0, "O": 0.95, "Hf": 0.05, "Ga": 0.0, "Li": 0.0}, "lowest_empty_state_shares": {"Si": 0.03, "O": 0.48, "Hf": 0.19, "Ga": 0.29, "Li": 0.02}, "threshold_shift_V": -0.998, "largest_force_left_eV_per_angstrom": 0.114, "dopants": {"Ga": {"effective_coordination_number": 4.2, "oxygen_bond_angstrom": 1.89, "share_of_its_oxygens_on_Si": 0.17, "share_of_its_oxygens_on_Hf": 0.89}, "Li": {"effective_coordination_number": 3.96, "oxygen_bond_angstrom": 1.987, "share_of_its_oxygens_on_Si": 0.4, "share_of_its_oxygens_on_Hf": 0.73}}, "Si_O_Si_bridges": 40, "oxygens_on_one_Si": 16, "O_O_bonds": 0}, "structure_from_the_learned_potentials": {"cell_angstrom": [10.5, 10.5, 28.0], "elements": "Si Si O O O O Si Si O Si Si Si O O Si O O O O O Si Si Si O Si Si O O Si Si O Si O O O O O Si Si O O O O O O O O O O O Si O Si O O O Si O O O Si O O O O O O O O Si Si O O O O O O O O Hf Hf O Hf Hf O O Hf O O Hf Hf O O O Hf O O O O O O O Hf O O Hf Hf Hf Hf O O Hf Hf O O O Hf Hf O O O O O O Hf O O Hf Hf O O O O Hf O O Hf O O O Hf O Hf O Ga O O Li O Ga Li Li Li Ga O Ga O O O O", "tags": "0101000101110111110101010110000011101111000110111011010110100001100110101222221122222221122112121212111111122221122122211121221212122111112211111111111111111111", "positions_angstrom": [[0.085, 1.847, 6.326], [1.03, 8.15, 9.39], [5.733, 1.923, 8.988], [1.853, 3.914, 11.429], [9.48, 2.924, 5.694], [9.494, 8.159, 6.265], [8.336, 3.964, 6.321], [2.037, 8.866, 12.3], [6.788, 7.422, 6.036], [3.377, 4.303, 11.184], [6.843, 1.667, 10.097], [2.202, 0.412, 14.577], [6.843, 3.628, 5.747], [3.527, 5.906, 11.006], [4.367, 7.29, 11.196], [0.247, 3.152, 15.128], [7.991, 7.071, 13.458], [1.4, 7.832, 13.407], [8.656, 5.58, 6.217], [2.058, 4.86, 14.33], [0.212, 9.227, 6.616], [0.302, 3.443, 11.564], [4.4, 2.756, 8.593], [6.656, 2.826, 11.215], [8.275, 7.118, 6.697], [8.669, 7.364, 9.83], [1.344, 8.884, 10.824], [4.267, 8.167, 5.254], [3.259, 9.254, 6.004], [3.869, 7.798, 8.373], [1.657, 8.867, 5.893], [5.261, 3.991, 6.008], [6.701, 9.312, 12.788], [8.039, 6.241, 10.827], [0.694, 0.393, 15.292], [4.216, 2.88, 5.382], [1.864, 10.337, 13.025], [7.629, 0.759, 18.702], [7.195, 6.409, 12.217], [3.763, 3.44, 9.88], [1.594, 2.156, 5.776], [10.28, 0.24, 6.129], [2.362, 7.375, 8.8], [4.724, 7.904, 9.735], [0.318, 7.845, 15.882], [8.092, 7.309, 8.318], [8.328, 1.646, 9.46], [0.2, 2.037, 12.3], [3.005, 9.636, 15.255], [3.715, 9.208, 7.575], [6.07, 3.536, 12.526], [8.224, 8.739, 10.524], [5.203, 6.975, 5.933], [5.721, 6.956, 11.961], [8.313, 3.641, 7.902], [8.822, 0.149, 12.12], [7.58, 9.82, 11.554], [0.012, 2.103, 7.927], [10.287, 7.154, 9.721], [4.516, 6.73, 7.373], [3.172, 1.799, 6.053], [5.078, 5.465, 5.308], [3.427, 1.845, 7.664], [10.281, 4.496, 12.768], [10.032, 3.508, 10.107], [3.462, 0.288, 5.497], [4.916, 3.97, 7.62], [9.095, 9.542, 14.664], [6.555, 0.219, 10.69], [9.313, 2.744, 8.795], [0.492, 4.512, 14.293], [0.502, 9.185, 8.235], [8.062, 8.24, 16.589], [4.333, 4.22, 20.933], [1.857, 2.465, 22.691], [4.666, 5.97, 22.745], [9.915, 2.463, 22.746], [1.857, 5.968, 22.692], [5.565, 7.495, 17.986], [7.097, 8.934, 14.67], [3.223, 9.467, 21.218], [7.106, 9.469, 22.689], [5.811, 7.716, 22.319], [0.559, 4.212, 22.32], [4.333, 0.718, 20.934], [1.805, 7.718, 20.732], [0.558, 7.714, 22.319], [3.273, 8.991, 18.956], [0.894, 5.881, 17.77], [0.561, 0.713, 22.321], [8.474, 9.466, 21.218], [6.294, 0.005, 15.522], [6.212, 2.786, 13.899], [9.585, 0.715, 20.933], [9.848, 0.809, 13.631], [7.056, 7.714, 20.732], [7.384, 5.733, 16.765], [1.857, 9.465, 22.691], [5.022, 2.477, 15.996], [7.107, 5.969, 22.692], [8.178, 2.301, 19.122], [4.909, 5.191, 15.363], [1.753, 4.17, 18.503], [3.026, 2.524, 19.176], [5.535, 4.061, 18.344], [9.602, 6.23, 16.875], [9.586, 2.476, 16.615], [3.222, 5.97, 21.218], [5.808, 0.716, 22.32], [4.665, 9.466, 22.745], [7.103, 2.465, 22.69], [4.164, 9.22, 17.097], [4.62, 2.274, 17.871], [9.916, 5.964, 22.743], [1.806, 4.217, 20.735], [9.979, 5.621, 14.967], [8.472, 2.463, 21.219], [8.473, 5.964, 21.218], [4.663, 2.47, 22.746], [2.865, 1.844, 14.506], [0.915, 9.774, 18.065], [2.913, 5.926, 19.143], [9.583, 4.212, 20.934], [0.694, 2.311, 18.06], [3.223, 2.469, 21.218], [7.055, 0.716, 20.734], [7.541, 2.99, 16.621], [5.808, 4.218, 22.321], [7.49, 4.168, 18.389], [7.053, 4.218, 20.735], [6.997, 4.867, 12.747], [1.806, 0.719, 20.733], [9.584, 7.715, 20.931], [7.49, 7.764, 18.531], [2.958, 3.788, 16.971], [8.224, 5.984, 19.117], [1.643, 7.722, 18.552], [9.502, 4.271, 17.538], [4.334, 7.718, 20.931], [9.915, 9.464, 22.745], [9.829, 9.44, 16.703], [8.604, 1.749, 14.785], [3.575, 3.693, 15.082], [3.397, 0.598, 17.503], [6.732, 1.735, 15.341], [5.386, 8.116, 15.495], [7.959, 9.657, 19.123], [8.683, 5.21, 13.664], [4.444, 3.887, 12.387], [1.795, 0.86, 18.571], [4.666, 5.737, 18.672], [6.486, 4.182, 15.511], [9.888, 7.686, 14.002], [1.998, 7.982, 15.164], [6.095, 0.901, 18.21], [5.719, 6.518, 16.268], [8.77, 0.645, 17.382], [3.569, 8.397, 12.065], [2.863, 7.666, 16.794], [9.84, 7.856, 18.194]]}, "structure_after_r2SCAN": {"cell_angstrom": [10.5, 10.5, 28.0], "elements": "Si Si O O O O Si Si O Si Si Si O O Si O O O O O Si Si Si O Si Si O O Si Si O Si O O O O O Si Si O O O O O O O O O O O Si O Si O O O Si O O O Si O O O O O O O O Si Si O O O O O O O O Hf Hf O Hf Hf O O Hf O O Hf Hf O O O Hf O O O O O O O Hf O O Hf Hf Hf Hf O O Hf Hf O O O Hf Hf O O O O O O Hf O O Hf Hf O O O O Hf O O Hf O O O Hf O Hf O Ga O O Li O Ga Li Li Li Ga O Ga O O O O", "tags": "0101000101110111110101010110000011101111000110111011010110100001100110101222221122222221122112121212111111122221122122211121221212122111112211111111111111111111", "positions_angstrom": [[0.085, 1.847, 6.326], [1.01, 8.103, 9.354], [5.733, 1.923, 8.988], [1.883, 3.82, 11.422], [9.48, 2.924, 5.694], [9.494, 8.159, 6.265], [8.336, 3.964, 6.321], [2.006, 8.632, 12.267], [6.788, 7.422, 6.036], [3.41, 4.209, 11.228], [6.872, 1.555, 10.022], [2.212, 0.072, 14.636], [6.843, 3.628, 5.747], [3.585, 5.814, 11.094], [4.406, 7.219, 11.193], [0.353, 2.838, 14.984], [8.06, 6.851, 13.354], [1.469, 7.449, 13.255], [8.656, 5.58, 6.217], [2.093, 4.63, 14.257], [0.212, 9.227, 6.616], [0.356, 3.259, 11.502], [4.4, 2.756, 8.593], [6.718, 2.684, 11.16], [8.275, 7.118, 6.697], [8.709, 7.237, 9.798], [1.294, 8.775, 10.817], [4.267, 8.167, 5.254], [3.259, 9.254, 6.004], [3.869, 7.798, 8.373], [1.657, 8.867, 5.893], [5.261, 3.991, 6.008], [6.776, 9.213, 12.72], [8.072, 6.066, 10.726], [0.739, 0.15, 15.404], [4.216, 2.88, 5.382], [1.662, 10.029, 13.1], [7.726, 0.319, 18.513], [7.232, 6.239, 12.114], [3.789, 3.433, 9.88], [1.594, 2.156, 5.776], [10.28, 0.24, 6.129], [2.362, 7.375, 8.8], [4.724, 7.85, 9.733], [0.492, 7.443, 15.785], [8.092, 7.309, 8.318], [8.346, 1.584, 9.373], [0.35, 1.804, 12.136], [3.03, 9.226, 15.114], [3.715, 9.208, 7.575], [6.121, 3.345, 12.479], [8.319, 8.584, 10.555], [5.203, 6.975, 5.933], [5.798, 6.899, 11.889], [8.313, 3.641, 7.902], [8.835, 0.11, 11.983], [7.615, 9.718, 11.468], [0.012, 2.103, 7.927], [10.317, 7.034, 9.625], [4.516, 6.73, 7.373], [3.172, 1.799, 6.053], [5.078, 5.465, 5.308], [3.427, 1.845, 7.664], [10.273, 4.234, 12.708], [10.041, 3.457, 10.093], [3.462, 0.288, 5.497], [4.916, 3.97, 7.62], [9.3, 9.177, 14.461], [6.6, 0.068, 10.541], [9.313, 2.744, 8.795], [0.53, 4.23, 14.199], [0.502, 9.185, 8.235], [8.197, 7.836, 16.396], [4.488, 3.76, 20.718], [2.011, 2.004, 22.475], [4.82, 5.509, 22.529], [10.07, 2.002, 22.53], [2.012, 5.507, 22.476], [5.684, 7.108, 17.739], [7.263, 8.639, 14.536], [3.378, 9.006, 21.002], [7.26, 9.008, 22.474], [5.966, 7.255, 22.104], [0.714, 3.752, 22.105], [4.488, 0.257, 20.718], [1.96, 7.257, 20.517], [0.713, 7.253, 22.104], [3.437, 8.559, 18.733], [1.011, 5.458, 17.619], [0.716, 0.252, 22.105], [8.628, 9.005, 21.002], [6.419, -0.34, 15.441], [6.452, 2.546, 13.784], [9.74, 0.254, 20.717], [10.02, 0.5, 13.442], [7.211, 7.253, 20.517], [7.472, 5.301, 16.569], [2.011, 9.004, 22.475], [5.112, 2.13, 15.759], [7.262, 5.508, 22.477], [8.306, 1.848, 18.93], [4.962, 4.83, 15.218], [1.834, 3.732, 18.338], [3.165, 2.073, 18.966], [5.657, 3.617, 18.137], [9.699, 5.807, 16.79], [9.733, 2.023, 16.454], [3.377, 5.509, 21.003], [5.963, 0.255, 22.105], [4.82, 9.005, 22.529], [7.258, 2.005, 22.474], [4.301, 8.799, 16.878], [4.734, 1.85, 17.634], [10.071, 5.503, 22.527], [1.96, 3.756, 20.519], [10.0, 5.313, 14.858], [8.627, 2.002, 21.003], [8.628, 5.504, 21.002], [4.818, 2.009, 22.53], [2.898, 1.48, 14.417], [1.064, 9.326, 17.93], [3.051, 5.469, 18.939], [9.738, 3.751, 20.718], [0.82, 1.866, 17.907], [3.378, 2.008, 21.002], [7.21, 0.255, 20.518], [7.66, 2.553, 16.482], [5.963, 3.757, 22.106], [7.606, 3.718, 18.217], [7.208, 3.757, 20.519], [6.958, 4.727, 12.653], [1.96, 0.258, 20.518], [9.739, 7.254, 20.715], [7.589, 7.34, 18.336], [3.044, 3.383, 16.806], [8.366, 5.552, 18.888], [1.79, 7.286, 18.342], [9.634, 3.824, 17.389], [4.489, 7.257, 20.716], [10.07, 9.003, 22.529], [9.976, 9.042, 16.555], [8.759, 1.353, 14.643], [3.608, 3.361, 14.932], [3.504, 0.183, 17.248], [6.877, 1.374, 15.162], [5.525, 7.749, 15.241], [8.054, 9.215, 18.919], [8.654, 4.918, 13.618], [4.466, 3.658, 12.407], [1.942, 0.42, 18.372], [4.721, 5.289, 18.28], [6.485, 3.74, 15.492], [9.99, 7.328, 13.916], [2.126, 7.486, 14.993], [6.184, 0.487, 18.047], [5.885, 6.157, 16.009], [8.866, 0.203, 17.208], [3.582, 8.332, 12.035], [3.045, 7.197, 16.589], [9.949, 7.453, 18.044]]}, "run_times": ["melt and quench of 2 cells with the learned potential PET-MAD, 64 runs (160 atoms): 3,092 to 6,317 s each on 4 vCPUs (AMD EPYC, Intel Xeon).", "r²SCAN relaxation, 128 runs (160 atoms): 94 to 675 s each on 16 vCPUs (AMD EPYC, Intel Xeon).", "HSE06 single point, 4 runs (160 atoms): 408 to 799 s each on 16 vCPUs (AMD EPYC, Intel Xeon)."]}